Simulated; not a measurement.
{"step": "Pt(CH2CHCH2)2* → Pt(CH2CHCH2)(CH2CHCH)* + H*", "covered_by": "CH2CHCH2*, 6 in the cell, or 3.8 a nm²", "face": "PtSi(011)", "about": "Part of a network of reactions for the thermal atomic layer deposition of PtSi on itself. The slab was cut from the crystal at rev-vdW-DF2's lattice (a = 5.657, b = 3.626, c = 5.967 Å), and is 8.2 Å thick, with its lowest 50% of atoms held and Si outermost. In rev-vdW-DF2 it had the lowest surface energy of 37 endings of 9 low-index faces that aren't polar, each in its smallest cell, at chemical potentials midway between those of the film's equilibria with its two neighbouring solids. In rev-vdW-DF2's tests of this slab with Cl, CO and an adatom, a finer k-mesh than the energies' moved an energy of adsorption by up to 0.02 eV (1.4%), and more held layers by 0.11 eV (9.7%), where the percentages are of those energies' mean size.", "method": "Plane-wave PAW DFT in our DFT code. rev-vdW-DF2 made the structures and vibrations, from starts that learned potentials proposed, and r²SCAN+rVV10, optB88-vdW and RPBE are single points on those structures. optB88-vdW is close kin to rev-vdW-DF2, so their agreement shows little. RPBE has no dispersion, so it binds large fragments too weakly, to the slab and to each other. A star marks what is adsorbed. Energies are electronic, with no zero-point energy unless they say so. PET-MAD ran with D3 dispersion. The slab is Pt48Si48, with its lowest 48 atoms held, in a cell of 1.58 nm² by 25 Å, with a dipole correction. Its k-mesh is 2×2 shifted for structures and 2×2 shifted for energies, which are extrapolated from a Gaussian smearing of 0.2 eV. Each energy had a search for lower electronic states. rev-vdW-DF2's also tested for a magnet, and the other methods have spin only where it found one. In a bond or a structure the slab's atoms are marked (s) and the layer's (l), and z is from the slab's highest atom under the layer alone. Atoms count as bonded within 1.22 times the sum of their covalent radii plus 0.1 Å, and hollows of different stacking aren't told apart. Wavenumbers are with the slab held still, so by the reduced mass the stretch of a bond to one of its atoms is too low, by up to about half where that atom is much the lighter. The layer is held still too, so the stretch of a heavy atom's bond to one of its light atoms can be several times too low. The layer's copies are spectators, and whatever the equation names is added to them. Every structure has that same count, which stay whole on the slab but are arranged anew, and its energy is taken against the layer alone, as its own search arranged it, which needn't be the lowest way. What is added can squeeze the spectators into the rest of a small cell, which can cost more than on a wide face at this coverage. Only a metal atom that is added, bare or in a complex, may bond to spectators, and not if one of its ligands is their like. Any other bond to one counts as another species, and so as another step. Whether such a layer would form, or last at a process's temperature, isn't tested here. Each reactant and product is at its lowest found, in a cell of its own with the whole layer. But Pt(CH2CHCH2)2* was sought by landing the free molecule, so a lower form may lie behind a barrier. A path may pass through such a form, and the values still count from the given one.", "the_layer_alone_in_rev-vdW-DF2": {"copies_by_their_bonds": {"C to 1 Si": 4, "C to 1 Pt; C to 1 Si (×2)": 2}}, "search": "The learned potential PET-MAD began 18 scans and 40 guesses with the bonds half made, tried tops in 112 further arrangements of the spectators, and refined the lowest. DFT tried 3 of its lowest paths, and a lower one may exist. Moves between sites, of the spectators too, are taken to be faster than the step.", "known_errors": ["Against 15 barriers of small molecules on Ru, Rh, Ir and NiAl, derived from measurements (three are those of functionals that match molecular beams, one of them RPBE), the mean absolute error was 0.41 eV (46% of the mean size) in rev-vdW-DF2, 0.50 (55%) in r²SCAN+rVV10, 0.35 (39%) in optB88-vdW and 0.16 (18%) in RPBE. On average rev-vdW-DF2 put the 7 from the gas 0.56 eV (77%) too low, the 5 splittings on the surface 0.29 eV (31%) too low and the 3 recombinations 0.28 eV (22%) too high. In rev-vdW-DF2, 29 differences between them of over 0.2 eV (0.87 on average) were 58% off, and 86% had the right sign. So rev-vdW-DF2 missed our pass mark (0.2 eV and 25%, with differences under 50% off and 85% right in sign). RPBE met it. Trends between faces are barely tested. No measured case had a halogen, a precursor or a large ligand, or was on Mo or a silicide.", "In all 26 whole reactions that were checked against tabulated enthalpies (of metal halides, carbonyls and RuO₄), all four methods put the way from the gaseous precursor to the film too far uphill, by a mean 1.6 to 1.9 eV a molecule (47% to 57% of the mean size). Their spread doesn't show this error, and how it's shared among the steps is unknown.", "That check is of clean faces. Among spectators only two values were checked, water's binding among O on Ru and CO's barrier to burning among O on Rh (with 0.44 of a layer, against the measured 0.5), and the mean absolute error was 0.18 eV (20% of the mean size) in rev-vdW-DF2, 0.33 (37%) in r²SCAN+rVV10, 0.18 (21%) in optB88-vdW and 0.27 (30%) in RPBE. These are too few for a pass.", "A lower arrangement may exist. A fragment that is no step's reactant has seldom had such a start.", "Of 161 random states and tops on covered faces, a search twice as long from another seed found one lower by over 0.1 eV for 29 (18%), by 1.12 eV at most, and only a higher one for 25. It found one for 1 of the 2 that had none.", "In 14 random cases with no spin in the narrower cells, VASP's r²SCAN+rVV10 gave the saddles' heights over their two ends within 0.008 eV of this program's on average (1.0% of their mean size), and 0.04 eV at worst."], "outcome": "The top is a saddle that was converged on DFT's forces, with a negative curvature along its mode. DFT relaxations from its two sides gave the structures before and after it. Those could stop at 0.05 eV/Å, so either may be a shelf and no true minimum.", "top_above_the_reactants_eV": {"covered": {"rev-vdW-DF2": 1.72, "r²SCAN+rVV10": 1.85, "optB88-vdW": 1.75, "RPBE": 1.83, "range": "0.13 eV, 7% of their mean size (0.13 eV without RPBE)"}, "clean": {"rev-vdW-DF2": 0.97, "r²SCAN+rVV10": 1.0, "optB88-vdW": 1.03, "RPBE": 0.95}}, "top_above_the_free_molecule_eV": {"covered": {"rev-vdW-DF2": -0.64, "r²SCAN+rVV10": -0.77, "optB88-vdW": -1.04, "RPBE": 1.27, "range": "2.31 eV, 248% of their mean size (0.40 eV without RPBE)", "signs": "differ, but only by RPBE's"}, "clean": {"rev-vdW-DF2": -2.91, "r²SCAN+rVV10": -3.45, "optB88-vdW": -2.9, "RPBE": -1.46}}, "rise_of_the_top_from_the_clean_face_eV": {"rev-vdW-DF2": 2.27, "r²SCAN+rVV10": 2.68, "optB88-vdW": 1.87, "RPBE": 2.74, "range": "0.87 eV, 36% of their mean size (0.81 eV without RPBE)", "signs": "agree"}, "rates": {"about": "By transition-state theory, at kT/h over the highest in free energy of the top and the two sides, with no tunnelling, diffusion or count of equivalent paths. Where two fragments meet, a constant is per site, and is to be multiplied by both coverages. The adsorbate's atoms vibrate harmonically on a rigid slab, with imaginary modes and those under 50 cm⁻¹ raised to that, which understates the entropy of what is loosely bound. They leave out the layer's own vibrations and the entropy of its arrangements. The products apart have no energy here, so no rise to them is counted.", "°C": [200, 300, 400], "forward": {"rev-vdW-DF2_zero_point_change_to_the_top_eV": -0.19, "rev-vdW-DF2_prefactor_over_the_top_at_300_°C_per_s": "8.1e+12", "log10_rate_constant_per_s": {"rev-vdW-DF2": [-3.5, -0.6, 1.5], "r²SCAN+rVV10": [-4.9, -1.7, 0.5], "optB88-vdW": [-3.8, -0.8, 1.3], "RPBE": [-4.6, -1.5, 0.7], "range": [1.4, 1.1, 1.0], "range_without_RPBE": [1.4, 1.1, 1.0]}}, "from_the_gas": {"about": "Of an ideal gas that is trapped at every collision, and then either leaves or takes this step, on 15 sites a nm². It assumes a free way to where the path begins, which may be a ready hole in the layer, so the real chance may be orders of magnitude lower.", "collisions_per_site_and_s_at_10_Pa": [4800.0, 4400.0, 4100.0], "log10_chance_per_collision_if_the_way_in_is_free": {"rev-vdW-DF2": [0.0, 0.0, -0.2], "r²SCAN+rVV10": [0.0, 0.0, 0.0], "optB88-vdW": [0.0, 0.0, 0.0], "RPBE": [-18.1, -15.8, -14.2], "range": [18.1, 15.8, 14.2], "range_without_RPBE": [0.0, 0.0, 0.2]}}}, "in_rev-vdW-DF2": {"apart": {"Pt(CH2CHCH2)2*": "Pt to 2 Pt and 1 Si; C to 1 Si (×2)", "H*": "H to 1 Si"}, "along_the_path": {"before": {"eV_against_the_top_on_the_structures_mesh": -1.38, "parting_C15–H17_Å": 1.11, "bonded": "Pt to 2 Pt and 1 Si; C to 1 Si (×2)"}, "top": {"eV_against_the_top_on_the_structures_mesh": 0.0, "parting_C15–H17_Å": 1.59, "bonded": "Pt to 2 Pt and 1 Si; C to 1 Si (×2); H to 1 Si"}, "after": {"eV_against_the_top_on_the_structures_mesh": -0.88, "parting_C15–H17_Å": 3.15, "bonded": "Pt to 2 Pt and 1 Si; C to 1 Si (×2); H to 1 Pt"}}, "at_the_top": {"bonds_to_the_slab_Å": {"Pt1–Si(s)": [2.43], "Pt1–Pt(s)": [2.75, 2.77], "C7–Si(s)": [1.92], "C15–Si(s)": [1.84], "H17–Si(s)": [1.89]}, "own_bonds_Å": {"Pt1–C2": 2.2, "Pt1–C5": 2.26, "C2–C5": 1.4, "C5–C7": 1.5, "Pt1–C10": 2.27, "C10–C13": 1.42, "C13–C15": 1.41}, "bader_charge_e": -1.58, "bader_charges_e": {"Pt1": -0.19, "C2": -0.08, "C5": -0.05, "C7": -0.62, "C10": -0.09, "C13": -0.03, "C15": -0.78}, "work_function_eV": {"the_layer_alone": 4.15, "with_it": 4.17}, "wavenumbers_cm-1": "1326i 75 83 105 122 138 152 180 211 242 302 318 361 375 391 465 572 590 689 700 748 751 881 887 909 919 949 987 1002 1019 1091 1109 1126 1169 1219 1236 1311 1358 1388 1396 1459 1479 2919 2976 2992 3008 3010 3021 3033 3095 3125", "to_the_nearest_spectators_Å": ["H17–H(l) 2.14", "H11–H(l) 2.18", "H8–H(l) 2.41"], "structure_Å": "Pt1 0.00 0.00 1.30; C2 -0.67 -0.82 3.23; H3 -1.46 -0.19 3.64; H4 0.20 -0.95 3.87; C5 -1.01 -1.78 2.26; H6 -0.29 -2.59 2.05; C7 -2.42 -2.06 1.85; H8 -2.71 -3.06 2.22; H9 -3.11 -1.33 2.32; C10 1.95 0.54 2.32; H11 1.64 1.12 3.19; H12 2.40 1.14 1.52; C13 2.50 -0.73 2.58; H14 2.39 -1.10 3.61; C15 3.12 -1.63 1.69; H16 3.34 -2.63 2.09; H17 4.56 -1.50 1.01; Pt(s) -0.99 -0.85 -1.14; Pt(s) 0.58 1.61 -0.84; Si(s) -1.72 1.35 0.25; Si(s) -2.85 -2.03 -0.02; Si(s) 3.06 -1.62 -0.15; H(l) 5.02 0.15 2.30; H(l) 2.63 2.87 4.04; H(l) -1.36 -4.42 3.69"}}, "doubts": ["The barrier to getting through the layer from the gas has no estimate here, and may be what limits this step."], "run_times": ["a search for a fragment's layers with the learned potential PET-MAD (208 atoms): 12,442 s on 16 vCPUs (AMD EPYC).", "anneals by molecular dynamics, and relaxations with a learned potential, and not DFT (144 atoms): 141 s on one shared H100.", "relaxations with a learned potential, and not DFT (144 atoms): 2 s on one shared H100.", "rev-vdW-DF2 relaxation of a slab in our DFT code, 5 runs (144 atoms): 504 to 892 s each on 16 vCPUs (AMD EPYC, Intel Xeon).", "rev-vdW-DF2 single point on a slab in our DFT code, with a search for lower electronic states, 4 runs (144 to 161 atoms): 60 to 573 s each on 16 vCPUs (AMD EPYC, Intel Xeon).", "a search for a fragment's poses with the learned potential PET-MAD (113 atoms): 1,345 s on 16 vCPUs (AMD EPYC).", "a search for a step's saddles with the learned potential PET-MAD, 2 runs (113 to 161 atoms): 1,086 to 2,320 s each on 16 vCPUs (AMD EPYC, Intel Xeon).", "a search for a fragment's poses among spectators with the learned potential PET-MAD (161 atoms): 3,132 s on 16 vCPUs (Intel Xeon).", "rev-vdW-DF2 search for a saddle and its ends in our DFT code, with the learned potential PET-MAD choosing the steps (161 atoms): 1,757 s on 16 vCPUs (Intel Xeon).", "r²SCAN+rVV10 single point on a slab in our DFT code, with a search for lower electronic states, 2 runs (144 to 161 atoms): 276 to 285 s each on 16 vCPUs (AMD EPYC, Intel Xeon).", "optB88-vdW single point on a slab in our DFT code, with a search for lower electronic states, 2 runs (144 to 161 atoms): 73 to 118 s each on 16 vCPUs (AMD EPYC, Intel Xeon).", "RPBE single point on a slab in our DFT code, with a search for lower electronic states, 2 runs (144 to 161 atoms): 58 to 180 s each on 16 vCPUs (AMD EPYC, Intel Xeon).", "rev-vdW-DF2 force constants of an adsorbate by finite differences in our DFT code, 3 runs (161 atoms): 1,483 to 2,286 s each on 16 vCPUs (Intel Xeon)."]}